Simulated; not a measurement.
{"formula": "Hg2SiF6", "space_group": "P-1", "property": "spin–orbit splittings at the band edges", "method": {"name": "r²SCAN with spin–orbit coupling", "program": "dft", "known_error": "In our tests on 11 semiconductors with no atom heavier than tellurium, r²SCAN's split-off energies were typically 5% under the measured ones (in Carrier and Wei, arXiv:cond-mat/0403409), while its gaps are usually too narrow, and its spin splittings have had only one test against measurement (Sakano et al., arXiv:1205.3005)."}, "notes": ["The bands, and so the gap, were made self-consistent with spin–orbit coupling, with no atom moved.", "The crystal has an inversion, which with time reversal keeps every level twofold, so no band's spins are split.", "Coordinates of k are in the reciprocal axes of the conventional cell.", "The remaining notes are on the crystal's structure and ground state.", "The gap of a halide in r²SCAN+rVV10 is typically 25 to 35% too narrow, by our tests."], "structure": {"cell": {"a": 4.958, "b": 4.918, "c": 5.527, "alpha": 95.76, "beta": 89.12, "gamma": 106.65}, "sites": [["Hg", "2i", 0.4088, 0.6398, 0.3582], ["Si", "1a", 0, 0, 0], ["F", "2i", 0.1295, 0.8891, 0.7385], ["F", "2i", 0.1979, 0.3371, 0.9713], ["F", "2i", 0.2718, 0.9462, 0.1611]], "relaxed_in": "r²SCAN+rVV10", "starting_structure": "a guess, made by putting other elements into another crystal's structure, and relaxing or resizing it with learned potentials"}, "values": {"r²SCAN_gap_without_the_coupling_eV": 3.36, "r²SCAN_gap_with_the_coupling_eV": 3.34, "valence_top_at": "zone-boundary point k = (0.5, −0.5, 0.5)", "conduction_bottom_at": "zone-boundary point k = (0.5, −0.5, 0.5)", "valence_spin_splitting_meV": 0, "valence_spin_splitting_coefficient_α_eV_Å": 0, "conduction_spin_splitting_meV": 0, "conduction_spin_splitting_coefficient_α_eV_Å": 0}, "ground_state": {"method": "r²SCAN+rVV10", "program": "dft", "energy_above_hull_meV_per_atom": 0, "magnetic_order": "none"}, "notes_on_the_results": {"notes": ["Without the coupling, neither edge is a threefold level that lies clear of the other bands, so no split-off energy is given."]}, "run_times": {"this_property": ["r²SCAN single point (9 atoms, 72 k-points): 8 s on 4 vCPUs (AMD EPYC).", "r²SCAN single point (9 atoms, 320 k-points): 5 s on 16 vCPUs (AMD EPYC).", "r²SCAN single point with band energies (9 atoms, 72 k-points, bands at 259 k-points): 5 s on 16 vCPUs (AMD EPYC).", "r²SCAN single point with band energies, 2 runs (9 atoms, 72 k-points): 5 s (bands at 15 k-points) and 9 s (bands at 38 k-points) on 4 vCPUs (AMD EPYC).", "r²SCAN+SOC single point with band energies (9 atoms, 72 k-points, with a search for the band edges over many further k-points): 8 s on 16 vCPUs (AMD EPYC).", "Together these used 6.3 vCPU-minutes."]}}